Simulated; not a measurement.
{"material": "amorphous SiO₂/largely crystalline HfO₂ with an oxide layer of 75% Lu and 25% Zr", "family": "dipole layers between amorphous silica and largely crystalline hafnia", "design": {"dopant": "Lu", "codopant": "Zr", "share": 25}, "added_cations_1e14_per_cm2": {"Lu": 5.44, "Zr": 1.81}, "method": "Learned potentials made this structure. NEP89 quenched the two films, and PET-MAD relaxed them, and then, with every mass set to 25 u, melted the middle of the stack at 5000 K, held it at 3200 K for 4.5 ps, cooled it to 1400 K in 9 ps and then to 100 K, and relaxed it. r²SCAN at 500 eV (PAW, Γ point, dipole correction) then relaxed it for up to 12 steps, towards 0.12 eV/Å. Atoms tagged 0 stayed where the potentials put them, and those tagged 2 moved as one body. The undoped stacks' and crystalline oxides' values were calculated beforehand in the DFT code, with the same PAW files. A threshold shift is the vacuum step of a blank, which is the same stack with a layer of HfO₂, less this stack's.", "check_against_measurements": "This method missed its check: for six elements, differences between mean shifts were 0.32 V off, where 0.25 was allowed and predicting no change gives 0.44. That supports a large change's direction, and not its size. The other quantities are unchecked. No measured shift was compared for Lu. No measured shift was compared for Zr.", "limits": "There is no silicon channel, gate metal or fixed charge, and the layer was put at the interface by hand. The potentials have no explicit long-range electrostatics. PET-MAD's energies favour large dipoles more than r²SCAN's do, so it probably exaggerates differences between layers. The slab's free faces can set its gap. The melt's height is fixed by an assumed volume for each oxide, which the added thickness mostly repeats.", "note": "This is one small glass. Its step scatters from glass to glass by 0.6 to 1.2 V, depending on the layer, so only the mean of many is a prediction. A state's shares are as the DFT code divides it among the atoms, and another division would give other shares.", "zero_of_the_shifts": "The blank only adds HfO₂ to HfO₂, which should shift nothing, yet its vacuum step lies 0.26 ± 0.05 V from that of the stack with no layer, for an unknown cause. So the zero of these shifts is unsure by about that much, and those from the blank were mostly more negative than the measured ones. This layer's mean shift is negative from the blank and positive from the stack with no layer, so the calculation doesn't show which way it moves a threshold.", "threshold_shift_of_all_cells_V": {"mean": -0.255, "standard_error": 0.071, "cells": 127, "mean_from_the_stack_with_no_layer": 0.009}, "r2SCAN": {"vacuum_step_hafnia_less_silica_eV": -1.323, "slab_gap_eV": 3.687, "highest_filled_state_shares": {"O": 0.86, "Si": 0.01, "Hf": 0.0, "Lu": 0.13, "Zr": 0.0}, "lowest_empty_state_shares": {"O": 0.4, "Si": 0.0, "Hf": 0.59, "Lu": 0.0, "Zr": 0.0}, "threshold_shift_V": 0.028, "largest_force_left_eV_per_angstrom": 0.28, "dopants": {"Lu": {"effective_coordination_number": 5.09, "oxygen_bond_angstrom": 2.198, "share_of_its_oxygens_on_Si": 0.46, "share_of_its_oxygens_on_Hf": 0.54}, "Zr": {"effective_coordination_number": 5.93, "oxygen_bond_angstrom": 2.112, "share_of_its_oxygens_on_Si": 0.33, "share_of_its_oxygens_on_Hf": 0.67}}, "Si_O_Si_bridges": 41, "oxygens_on_one_Si": 14, "O_O_bonds": 0}, "structure_from_the_learned_potentials": {"cell_angstrom": [10.5, 10.5, 29.0], "elements": "O O Si O O O O Si O O O Si O O O Si O Si Si O O O O O O O Si O Si Si O O O Si O O Si O Si O Si O O O O Si O O Si O Si O O O O Si O O Si O O Si Si O O Si Si O Si Si O O O O Hf O O O O O O O O O Hf Hf O Hf Hf O O Hf O Hf O O O Hf O Hf Hf O O O O O O Hf Hf O O O Hf Hf O O Hf O Hf O O Hf O O O Hf O O O O Hf Hf O Hf O O O Hf O O O O Hf Hf Lu Zr Lu Lu Lu Zr O O O O O O O O O O O Lu Lu O O", "tags": "100010011000011001001011001001101010111110011001111100111000010011110011221211122212221211122112112121212221221112121211222212211112221121112121111111111111111111111", "positions_angstrom": [[6.32, 9.108, 9.96], [10.329, 9.98, 5.535], [3.38, 1.358, 6.238], [6.757, 5.049, 8.432], [0.962, 9.397, 9.905], [6.169, 8.656, 5.735], [4.841, 9.188, 7.917], [2.363, 8.826, 10.612], [6.804, 4.081, 13.323], [3.032, 5.545, 5.31], [8.821, 7.913, 5.611], [7.364, 7.682, 6.279], [7.902, 3.769, 6.463], [8.13, 7.18, 10.268], [3.002, 2.2, 10.456], [0.332, 0.782, 6.354], [10.494, 8.426, 7.644], [4.114, 2.111, 9.273], [10.331, 9.633, 8.733], [9.469, 2.91, 8.459], [9.154, 4.776, 10.543], [4.723, 3.605, 9.06], [5.271, 5.748, 10.613], [5.301, 0.995, 9.504], [10.488, 4.592, 6.755], [1.016, 7.548, 5.345], [10.134, 3.756, 9.762], [3.54, 8.05, 5.973], [9.413, 3.357, 6.899], [3.963, 6.604, 11.221], [0.107, 6.931, 11.332], [0.295, 0.471, 7.957], [0.39, 2.674, 10.712], [10.304, 8.426, 6.013], [3.13, 7.45, 10.105], [1.853, 0.997, 5.918], [5.591, 1.188, 14.428], [2.1, 8.691, 12.2], [1.802, 2.311, 11.571], [7.923, 9.841, 17.665], [7.046, 2.842, 12.314], [9.912, 2.078, 6.031], [6.963, 6.157, 5.975], [8.478, 6.391, 12.692], [0.855, 4.679, 9.214], [3.625, 4.202, 6.076], [1.872, 6.428, 7.476], [1.149, 9.609, 17.646], [7.669, 8.415, 9.382], [3.6, 9.842, 10.235], [5.899, 4.474, 9.744], [6.593, 3.488, 10.817], [3.558, 1.579, 7.845], [3.666, 2.724, 5.387], [2.178, 3.384, 12.743], [4.994, 9.892, 9.397], [1.289, 0.975, 12.27], [4.324, 0.111, 5.771], [2.386, 6.914, 5.992], [5.187, 4.408, 6.444], [7.48, 7.823, 7.878], [9.162, 6.301, 11.215], [4.714, 9.126, 6.316], [2.556, 3.998, 7.3], [4.659, 10.41, 14.254], [8.05, 0.586, 16.514], [2.669, 4.87, 13.187], [6.57, 6.09, 15.204], [6.7, 4.818, 6.821], [1.29, 4.928, 7.712], [8.176, 1.813, 17.671], [8.858, 9.634, 9.427], [6.394, 5.603, 23.625], [1.144, 8.357, 21.865], [8.171, 5.459, 16.286], [1.136, 5.629, 21.674], [6.818, 0.762, 15.526], [9.94, 6.771, 16.036], [0.727, 1.656, 17.687], [4.648, 8.359, 21.853], [4.646, 0.384, 21.668], [6.394, 0.353, 23.621], [9.971, 4.402, 20.009], [2.891, 5.604, 23.619], [9.896, 9.477, 22.162], [8.142, 1.64, 23.258], [2.939, 4.868, 20.01], [8.143, 6.889, 23.255], [2.696, 2.623, 17.399], [9.922, 4.181, 16.242], [1.4, 9.176, 14.763], [4.644, 1.642, 23.252], [4.642, 3.108, 21.863], [4.5, 0.678, 19.467], [6.418, 4.352, 20.006], [9.894, 8.042, 23.69], [8.238, 4.46, 18.2], [9.896, 3.126, 18.275], [6.392, 8.044, 23.677], [4.789, 5.665, 19.559], [4.644, 6.894, 23.247], [1.166, 4.187, 18.098], [6.392, 2.794, 23.686], [6.424, 1.648, 19.613], [1.14, 3.105, 21.862], [9.891, 5.6, 23.625], [8.15, 8.354, 21.865], [8.12, 0.485, 19.567], [9.889, 4.224, 22.155], [9.89, 2.792, 23.683], [4.24, 7.333, 18.678], [7.915, 6.984, 17.731], [8.143, 5.901, 19.623], [2.89, 4.225, 22.155], [9.838, 9.669, 19.849], [2.897, 8.043, 23.676], [0.95, 0.192, 15.875], [9.897, 0.351, 23.634], [1.097, 5.63, 19.553], [6.926, 3.765, 16.271], [2.891, 2.793, 23.682], [2.897, 9.476, 22.151], [8.149, 0.378, 21.677], [4.645, 5.629, 21.67], [2.757, 9.725, 19.961], [1.142, 1.64, 23.254], [2.898, 0.352, 23.619], [1.486, 6.846, 17.875], [9.48, 9.495, 12.807], [6.481, 9.67, 20.013], [6.419, 3.203, 18.212], [6.394, 4.225, 22.157], [8.14, 3.1, 21.862], [1.141, 6.891, 23.254], [1.563, 5.614, 14.177], [9.788, 1.727, 19.76], [8.141, 5.628, 21.673], [1.057, 0.42, 19.481], [5.16, 4.801, 17.773], [4.637, 2.201, 17.943], [1.139, 0.382, 21.673], [9.462, 0.367, 15.805], [6.4, 9.477, 22.152], [3.005, 8.465, 17.649], [6.434, 6.088, 13.071], [1.056, 5.403, 16.153], [0.199, 7.972, 13.172], [9.887, 8.124, 17.814], [9.776, 0.626, 11.713], [5.057, 4.382, 15.552], [2.508, 1.351, 15.934], [6.452, 6.915, 19.871], [4.88, 2.49, 15.099], [4.662, 7.423, 12.459], [6.126, 1.629, 12.951], [2.689, 1.712, 19.371], [2.944, 4.309, 16.272], [8.481, 2.171, 12.101], [2.818, 5.612, 11.766], [9.912, 6.906, 19.534], [4.155, 5.022, 13.85], [6.208, 8.402, 18.353], [3.486, 8.796, 13.941], [4.555, 9.851, 17.974], [3.562, 7.947, 15.924]]}, "structure_after_r2SCAN": {"cell_angstrom": [10.5, 10.5, 29.0], "elements": "O O Si O O O O Si O O O Si O O O Si O Si Si O O O O O O O Si O Si Si O O O Si O O Si O Si O Si O O O O Si O O Si O Si O O O O Si O O Si O O Si Si O O Si Si O Si Si O O O O Hf O O O O O O O O O Hf Hf O Hf Hf O O Hf O Hf O O O Hf O Hf Hf O O O O O O Hf Hf O O O Hf Hf O O Hf O Hf O O Hf O O O Hf O O O O Hf Hf O Hf O O O Hf O O O O Hf Hf Lu Zr Lu Lu Lu Zr O O O O O O O O O O O Lu Lu O O", "tags": "100010011000011001001011001001101010111110011001111100111000010011110011221211122212221211122112112121212221221112121211222212211112221121112121111111111111111111111", "positions_angstrom": [[6.338, 9.097, 9.957], [10.329, 9.98, 5.535], [3.38, 1.358, 6.238], [6.757, 5.049, 8.432], [1.012, 9.471, 9.839], [6.169, 8.656, 5.735], [4.841, 9.188, 7.917], [2.411, 8.814, 10.409], [6.708, 4.198, 12.922], [3.032, 5.545, 5.31], [8.821, 7.913, 5.611], [7.364, 7.682, 6.279], [7.902, 3.769, 6.463], [7.996, 7.1, 10.384], [3.028, 2.081, 10.485], [0.332, 0.782, 6.354], [10.494, 8.426, 7.644], [4.131, 2.09, 9.269], [10.331, 9.633, 8.733], [9.469, 2.91, 8.459], [9.233, 4.705, 10.512], [4.723, 3.605, 9.06], [5.371, 5.752, 10.427], [5.356, 1.006, 9.45], [10.488, 4.592, 6.755], [1.016, 7.548, 5.345], [10.196, 3.656, 9.751], [3.54, 8.05, 5.973], [9.413, 3.357, 6.899], [4.004, 6.633, 10.806], [0.124, 6.98, 11.045], [0.295, 0.471, 7.957], [0.435, 2.507, 10.677], [10.304, 8.426, 6.013], [3.189, 7.523, 9.714], [1.853, 0.997, 5.918], [5.649, 1.169, 13.886], [2.134, 8.544, 11.953], [1.834, 2.273, 11.592], [8.286, 9.858, 16.762], [7.116, 2.892, 12.048], [9.912, 2.078, 6.031], [6.963, 6.157, 5.975], [8.725, 6.224, 12.674], [0.915, 4.575, 9.213], [3.625, 4.202, 6.076], [1.872, 6.428, 7.476], [1.263, 9.727, 16.886], [7.666, 8.358, 9.401], [3.644, 9.876, 10.21], [5.942, 4.429, 9.652], [6.818, 3.438, 10.524], [3.558, 1.579, 7.845], [3.666, 2.724, 5.387], [2.201, 3.496, 12.577], [5.037, 9.907, 9.375], [1.298, 1.081, 12.594], [4.324, 0.111, 5.771], [2.386, 6.914, 5.992], [5.187, 4.408, 6.444], [7.48, 7.823, 7.878], [9.258, 6.231, 11.125], [4.714, 9.126, 6.316], [2.556, 3.998, 7.3], [4.766, 10.376, 13.682], [8.302, 0.656, 15.68], [2.804, 4.994, 12.689], [6.633, 6.238, 14.604], [6.7, 4.818, 6.821], [1.29, 4.928, 7.712], [8.356, 1.849, 16.86], [8.874, 9.537, 9.451], [6.586, 5.553, 22.755], [1.335, 8.307, 20.994], [8.38, 5.539, 15.395], [1.327, 5.58, 20.803], [6.95, 0.74, 14.84], [10.176, 6.882, 15.175], [0.931, 1.745, 16.75], [4.839, 8.309, 20.982], [4.838, 0.334, 20.797], [6.586, 0.303, 22.75], [10.16, 4.382, 19.163], [3.083, 5.555, 22.749], [10.088, 9.427, 21.292], [8.334, 1.59, 22.387], [3.12, 4.807, 19.162], [8.334, 6.839, 22.384], [2.935, 2.639, 16.589], [10.141, 4.262, 15.438], [1.66, 9.064, 14.431], [4.835, 1.592, 22.381], [4.834, 3.058, 20.992], [4.72, 0.688, 18.635], [6.611, 4.348, 19.157], [10.085, 7.992, 22.819], [8.449, 4.51, 17.343], [10.085, 3.155, 17.404], [6.583, 7.994, 22.806], [4.936, 5.671, 18.709], [4.835, 6.844, 22.376], [1.364, 4.216, 17.302], [6.583, 2.744, 22.816], [6.66, 1.642, 18.802], [1.331, 3.055, 20.991], [10.082, 5.55, 22.755], [8.341, 8.304, 20.994], [8.324, 0.452, 18.705], [10.08, 4.174, 21.284], [10.082, 2.742, 22.812], [4.299, 7.39, 18.042], [8.14, 7.025, 16.871], [8.325, 5.917, 18.758], [3.082, 4.175, 21.284], [10.015, 9.636, 19.043], [3.089, 7.994, 22.806], [1.166, 0.374, 14.925], [10.089, 0.302, 22.763], [1.277, 5.633, 18.744], [7.168, 3.821, 15.47], [3.083, 2.743, 22.811], [3.088, 9.427, 21.28], [8.341, 0.328, 20.806], [4.836, 5.579, 20.799], [2.939, 9.688, 19.082], [1.334, 1.591, 22.383], [3.09, 0.303, 22.748], [1.661, 6.894, 17.092], [9.528, 9.352, 12.772], [6.693, 9.629, 19.102], [6.638, 3.209, 17.41], [6.585, 4.176, 21.286], [8.332, 3.051, 20.992], [1.332, 6.841, 22.383], [1.772, 5.915, 13.561], [10.004, 1.704, 18.866], [8.333, 5.578, 20.802], [1.228, 0.445, 18.601], [5.314, 4.797, 16.945], [4.846, 2.237, 17.232], [1.331, 0.332, 20.802], [9.658, 0.712, 14.841], [6.592, 9.427, 21.281], [3.134, 8.563, 16.95], [6.527, 6.277, 12.506], [1.277, 5.456, 15.492], [0.295, 7.781, 13.066], [10.084, 8.203, 17.026], [9.778, 0.608, 11.884], [5.297, 4.435, 14.807], [2.857, 1.237, 15.256], [6.614, 6.9, 18.949], [4.994, 2.498, 14.546], [4.712, 7.528, 11.973], [6.136, 1.657, 12.413], [2.86, 1.692, 18.533], [3.072, 4.322, 15.436], [8.588, 2.279, 12.113], [2.876, 5.551, 11.184], [10.099, 6.896, 18.704], [4.327, 5.185, 13.19], [6.332, 8.362, 17.413], [3.666, 8.701, 13.52], [4.749, 9.899, 17.141], [4.013, 7.857, 15.41]]}, "run_times": ["melt and quench of 2 cells with the learned potential PET-MAD, 64 runs (165 atoms): 2,137 to 4,841 s each on 4 vCPUs (AMD EPYC, Intel Xeon).", "r²SCAN relaxation, 127 runs (165 atoms): 140 to 736 s each on 16 vCPUs (AMD EPYC, Intel Xeon).", "HSE06 single point, 4 runs (165 atoms): 404 to 910 s each on 16 vCPUs (AMD EPYC, Intel Xeon)."]}